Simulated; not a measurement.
{"formula": "RbAg2PS4", "space_group": "I-42m", "property": "relaxed structure and formation energy", "method": {"name": "r²SCAN", "program": "dft", "known_error": "On compounds other than oxides and halides in our tests, it missed measured formation enthalpies by 0.06 eV per atom and volumes by 1.6% on average. Its competing phases and elements may have used any of our builds. Put on one zero, their energies agreed within 0.13 meV per atom in nine of ten, but about one magnetic run in fifty ended in another state."}, "notes": ["A learned potential took the relaxation's first steps, and DFT finished it. No distortion of lower symmetry was looked for, except any that an order of spins or orbitals brings, so the crystal may be unstable against one.", "The hull is built from a list of measured and predicted phases of these elements, in the same method. Most of those were relaxed by a learned potential and then loosely by DFT, which in a few left the potential's cell as it was.", "In our tests the cohesive energies of 22 transition metals missed by 0.4 eV per atom on average, and a compound carries its elements' errors in proportion.", "The formation energy is relative to bcc Rb, fcc Ag, black P (measured enthalpies usually start from red P or else from white P, which lies higher) and orthorhombic S₈.", "r²SCAN puts Cu's and Ag's filled d levels too high, so such a compound's gap is typically 0.6 to 1.1 eV too narrow, and can close."], "structure": {"cell": {"a": 6.675, "c": 8.385}, "sites": [["Rb", "2a", 0, 0, 0], ["Ag", "4d", 0, 0.5, 0.25], ["P", "2b", 0, 0, 0.5], ["S", "8i", 0.1794, 0.1794, 0.361]], "relaxed_in": "r²SCAN", "before_relaxation": {"source": "a calculated one, made by putting other elements into a structure from the Materials Project or the Crystallography Open Database and relaxing it with the learned potential PET-OMat", "space_group": "I-42m", "cell": {"a": 6.672, "c": 8.637}, "sites": [["Rb", "2a", 0, 0, 0], ["Ag", "4d", 0, 0.5, 0.25], ["P", "2b", 0, 0, 0.5], ["S", "8i", 0.1798, 0.1798, 0.3628]]}}, "values": {"formation_energy_eV_per_atom": -0.591, "energy_above_hull_meV_per_atom": 0, "cohesive_energy_eV_per_atom": 3.3, "band_gap_eV": 1.61, "gap_is_direct": false, "least_direct_gap_eV": 2.18, "density_g_per_cm3": 4.09, "volume_Å3_per_atom": 23.35, "magnetic_order": "none", "dimensions_of_bonding": 3, "is_polar": false, "nearest_neighbours_Å": {"P–S": 2.06, "Ag–S": 2.62, "Rb–S": 3.24}, "neighbours": {"Rb": "8 S (4 at 3.24 and 4 at 3.47 Å) [distorted RbS₈ triangular dodecahedron]", "Ag": "4 S at 2.62 Å [AgS₄, with angles of 97 and 138°]", "P": "4 S at 2.06 Å", "S": "1 P at 2.06 Å, 2 Ag at 2.62 Å and 2 Rb at 3.24 and 3.47 Å"}, "shortest_distances_of_other_pairs_Å": {"Rb–Ag": 3.94}, "lowest_mixture_of_other_formulas": [{"formula": "Ag3PS4", "space_group": "Pmn2_1", "share_of_atoms": 0.5, "formation_energy_eV_per_atom": -0.266, "structure_is_from": "the Materials Project"}, {"formula": "Rb2AgPS4", "space_group": "P-1", "share_of_atoms": 0.5, "formation_energy_eV_per_atom": -0.896, "structure_is_from": "the Materials Project"}], "energy_above_that_mixture_meV_per_atom": -10}, "notes_on_the_results": {"notes": ["Through its 4 S, Ag shares corners with 4 Ag (Ag–S–Ag 128°) and 4 P. Through its 4 S, P shares corners with 8 Ag. That count leaves out Rb.", "Another structure of this formula, one from Alexandria in space group I222, is level with the crystal, and its volume is about 3% larger.", "No moments survive from a start with parallel spins.", "The band gap is indirect, from the zone-boundary point k = (0, 0, 1) to Γ. The least direct gap lies at the zone-boundary point k = (0, 0, 1). Here k is in the reciprocal axes of the conventional cell."]}, "run_times": {"relaxation_and_ground_state": ["The learned potential PET-MAD, first guess at the structure, which DFT may not use (8 atoms): 8 s on 4 vCPUs (AMD EPYC).", "r²SCAN single point, 2 runs (8 atoms): 13 s (75 k-points, spin-polarised) and 16 s (192 k-points) on 4 vCPUs (Intel Xeon).", "r²SCAN relaxation (8 atoms, 75 k-points, 5 steps): 16 s on 4 vCPUs (Intel Xeon Platinum 8259CL).", "r²SCAN single point with band energies, 2 runs (8 atoms, 75 k-points): 8 s (bands at 59 k-points) and 10 s (bands at 13 k-points) on 4 vCPUs.", "Together these used 4.7 vCPU-minutes."]}}